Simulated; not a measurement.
{"formula": "YSi2", "space_group": "C2/m", "property": "Raman spectrum", "method": {"name": "harmonic modes at Γ, from force constants by perturbation theory in r²SCAN", "program": "The DFT code, with our own scripts for the modes and their symmetries", "known_error": "In our tests on 8 metals, half of 23 measured Raman lines were met within 2.1%, but three were 13 to 15% off."}, "notes": ["Only a few kinds of bond are examined in naming a mode's motion, so it may also stretch others.", "The lines' areas aren't calculated.", "The k-points can move a metal's low modes far: in our tests a denser mesh raised one by half in one metal, and made a large imaginary one real in another."], "caution": "Some of these results are doubtful; see the notes after them.", "structure": {"cell": {"a": 10.409, "b": 3.869, "c": 6.06, "beta": 103.2}, "sites": [["Y", "4i", 0.1741, 0, 0.2157], ["Si", "4i", 0.0976, 0, 0.6545], ["Si", "4i", 0.4466, 0, 0.1518]], "relaxed_in": "r²SCAN", "starting_structure": "a calculated one from the Alexandria database"}, "values": {"lines_allowed_by_symmetry": 9, "strongest_line_cm-1": null, "strongest_line_percent_of_area": null, "strongest_line_efficiency_1e-9_per_cm_per_sr": null, "total_efficiency_1e-9_per_cm_per_sr": null, "lines": [{"frequency_cm-1": 128, "symmetry": "Bg", "kinetic_energy_and_motion": "Y 75%, Si 25%"}, {"frequency_cm-1": 136, "symmetry": "Ag", "kinetic_energy_and_motion": "Y 83%, Si 17%"}, {"frequency_cm-1": 152, "symmetry": "Ag", "kinetic_energy_and_motion": "Y 89%"}, {"frequency_cm-1": 176, "symmetry": "Bg", "kinetic_energy_and_motion": "Si 75%, Y 25%"}, {"frequency_cm-1": 216, "symmetry": "Ag", "kinetic_energy_and_motion": "Si 79%, Y 21%"}, {"frequency_cm-1": 294, "symmetry": "Ag", "kinetic_energy_and_motion": "Si 95%"}, {"frequency_cm-1": 345, "symmetry": "Ag", "kinetic_energy_and_motion": "Si 98%; stretches Si–Si"}, {"frequency_cm-1": 418, "symmetry": "Bg", "kinetic_energy_and_motion": "Si 100%; stretches Si–Si"}, {"frequency_cm-1": 429, "symmetry": "Ag", "kinetic_energy_and_motion": "Si 100%; stretches Si–Si"}], "optical_modes_by_where_symmetry_allows_them": {"Raman": "6Ag + 3Bg", "infrared": "2Au + 4Bu"}}, "ground_state": {"method": "r²SCAN", "program": "dft", "energy_above_hull_meV_per_atom": 56, "magnetic_order": "none"}, "notes_on_the_results": {"notes": ["In r²SCAN the crystal has no gap, so any laser would be in resonance.", "A separate calculation of its harmonic spectrum, by frozen waves, found no imaginary mode at its own wavevectors."]}, "run_times": {"this_property": ["r²SCAN DFPT Γ-point phonons with their ground state (6 atoms, 800 k-points): 7.2 min on 16 vCPUs (Intel Xeon)."]}}